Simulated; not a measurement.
{"formula": "Zr3RuO", "space_group": "Cmcm", "property": "orbital make-up of the electronic states", "method": {"name": "r²SCAN, with Löwdin's projections of the states", "program": "our DFT code", "known_error": "In our tests on 61 crystals, our DFT code and VASP agreed within 0.05 eV on a centre and 1 point on a share nine times in ten, but another choice of orbitals often changes a share by 10 to 60% of itself, and typically moves a centre by 0.1 eV, or by 0.3 for an early metal's d and 0.7 for a metal's p."}, "notes": ["Our DFT code projects the states on free atoms' orbitals, made orthogonal by Löwdin's method, and our own script averages over energy, so counts and shares are approximate.", "A shell's centre is the mean energy of the middle 80% of its filled states, over all its element's atoms, and its marks are the means around their 10% and 90% points. Its count includes its share of the bonds, so a formally empty shell has one too.", "What a shell has below the lowest energy that is counted, as in the 2s bands of N, O and F, is left out, so its count can be short.", "Energies are from the Fermi level, and states are counted down to −12 eV. A shell may have gaps between its marks, so its centre is a mean and needn't be a level. Weight in a distant band can pull a mark far out, and the centre too.", "Densities of states are of both spins, and are converged to about 5%, except beside narrow peaks and in dips. Those at the Fermi level are averaged over about 0.1 eV, so beside a steep edge they take in its tail.", "The rest of the states lies in shells that aren't named, such as most elements' outer s, or in no orbital, as between the atoms. Most metals' empty p shells aren't projected on, so their neighbours' counts and shares take in part of that weight."], "structure": {"cell": {"a": 3.296, "b": 11.431, "c": 8.915}, "sites": [["Zr", "4c", 0, 0.0573, 0.25], ["Zr", "8f", 0, 0.3645, 0.0596], ["Ru", "4c", 0, 0.7464, 0.25], ["O", "4a", 0, 0, 0]], "relaxed_in": "r²SCAN", "starting_structure": "a calculated one from the Open Quantum Materials Database"}, "values": {"filled_shells": {"Zr 4d": {"electrons_per_atom": 2.8, "centre_eV": -2.17, "lower_mark_eV": -5.7, "upper_mark_eV": -0.4}, "Ru 4d": {"electrons_per_atom": 7.3, "centre_eV": -2.63, "lower_mark_eV": -3.5, "upper_mark_eV": -1.3}, "O 2p": {"electrons_per_atom": 4.9, "centre_eV": -6.93, "lower_mark_eV": -7.4, "upper_mark_eV": -5.4}}, "states_at_the_fermi_level_per_eV_per_atom": 0.49, "mean_states_per_eV_per_atom_in_ranges_from_the_fermi_level": {"−1.5 to 0 eV": 0.68, "−0.3 to 0 eV": 0.61, "0 to 0.3 eV": 0.48, "0 to 1.5 eV": 0.65}, "shares_at_the_fermi_level_percent": {"Zr 4d": 70, "Ru 4d": 19, "O 2p": 2, "the rest": 10}, "states_at_the_fermi_level_per_eV_per_atom_of_its_element": {"Zr 4d": 0.57, "Ru 4d": 0.46, "O 2p": 0.043}}, "ground_state": {"method": "r²SCAN", "program": "our DFT code", "energy_above_hull_meV_per_atom": 50, "magnetic_order": "none"}, "notes_on_the_results": {"notes": ["Within 1.5 eV of the Fermi level the density of states, per eV and atom and averaged over about 0.1 eV, is highest (0.98) at −0.70 eV. It stays above half of that from −0.93 to +0.03 eV. Within 1.5 eV of the Fermi level it is lowest (0.38) at −1.05 eV."]}, "run_times": {"this_property": ["Our DFT code, r²SCAN single point with density of states (10 atoms, 484 k-points, 3,528-point k-mesh for the density of states): 55 s on 16 vCPUs (Intel Xeon)."]}}